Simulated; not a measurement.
{"formula": "VF4", "space_group": "Pbam", "property": "magnetic ground state among collinear orders", "method": {"name": "r²SCAN+U+rVV10 (U = 1 eV on V)", "program": "dft", "known_error": "On oxides and halides with a U in our tests, it told rightly whether a magnet has a net moment or is an antiferromagnet in 158 of 184, missed measured ordered moments by 0.3 μB on average, and gave an order to 10 of 11 that really have none. Its competing phases and elements may have used any of our builds. Put on one zero, their energies agreed within 0.13 meV per atom in nine of ten, but about one magnetic run in fifty ended in another state."}, "notes": ["The moments are spins alone, and a site's is that within a sphere whose radius is about 0.4 of its atom's shortest bond.", "A label such as F1 counts that element's sites, in the structure's order.", "In our tests on five chlorides and bromides, the gap in r²SCAN with a U was up to 1.5 eV too narrow. We have tested no fluoride, whose gap may be several eV too narrow.", "A U can give moments to a compound with one d electron that really has none, as it does the metal SrVO₃, and VO₂, whose ions really pair."], "caution": "Some of these results are doubtful; see the notes after them.", "structure": {"cell": {"a": 4.531, "b": 8.85, "c": 3.025}, "sites": [["V", "2a", 0, 0, 0], ["F", "4g", 0.2108, 0.3718, 0], ["F", "4h", 0.1759, 0.1031, 0.5]], "relaxed_in": "r²SCAN+U+rVV10 (U = 1 eV on V)", "starting_structure": "a calculated one from the Materials Project"}, "values": {"magnetic_order": "ferromagnetic", "kind_of_order_is_decided_in_this_method": false, "net_moment_μB_per_formula_unit": 1.0, "magnetisation_T": 0.19, "site_moments_μB": {"V": 0.77, "F1": -0.04}, "list_of_orders": [{"order": "parallel spins", "energy_meV_per_magnetic_atom": 0}, {"order": "spins opposed in none of the V–V pairs at 3.02 Å, none at 4.53 Å and half at 4.97 Å", "energy_meV_per_magnetic_atom": 0.0}, {"order": "spins opposed in none of the V–V pairs at 3.02 Å, all at 4.53 Å and half at 4.97 Å", "energy_meV_per_magnetic_atom": 0.0}, {"order": "spins opposed in none of the V–V pairs at 3.02 Å, none at 4.53 Å and all at 4.97 Å", "energy_meV_per_magnetic_atom": 0.0}, {"order": "spins opposed in all of the V–V pairs at 3.02 Å, all at 4.53 Å and half at 4.97 Å", "energy_meV_per_magnetic_atom": 10.7}]}, "ground_state": {"method": "r²SCAN+U+rVV10", "program": "dft", "energy_above_hull_meV_per_atom": 50}, "notes_on_the_results": {"notes": ["By their coarse meshes of k-points, the list's energies can be several meV off.", "The crystal lies 50 meV per atom above another structure of this formula, a measured one (COD 1539645) in space group P2_1/c.", "The magnetic order is undecided, since the lowest states are too close to rank with confidence. One of them has opposed spins and no net moment, and the values are for another.", "This is the lowest state found from 11 collinear starts. The list's distances and energies, per V, are from rougher runs with fewer k-points, on the structure relaxed from parallel spins. With the full k-points, and relaxed only where that promised a gain, the best other state (spins opposed in none of the pairs at 3.02 Å, none at 4.53 Å and all at 4.97 Å) lies within 0.1 meV per V of it. An order that turns over less often, as with two layers up and two down, or unevenly, as with one spin in four, lies closer to parallel spins, at 0.0 meV per V with the full k-points, but isn't counted as the best other state. The list leaves out further states, from +4.9 up.", "The electrons with a U may settle in several states, and this is the lowest that a search found in this cell."]}}